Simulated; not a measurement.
{"formula": "AlTaO4", "space_group": "C2/m", "property": "core-level binding energy in X-ray photoemission", "of": {"line": "Ta 4f7/2"}, "method": {"name": "HSE06 without the valence electrons' spin–orbit coupling, with a core electron taken out of one atom in a supercell of 72 atoms, and the valence electrons relaxed (ΔSCF)", "program": "dft", "known_error": "In our tests without moments, this calculation in HSE06 put 15 measured lines of elements past Ti too low by 0.4 to 2.8 eV, so only differences between one element's crystals should be set against measurements."}, "notes": ["The hole leaves the supercell charged. The DFT code adds 0.59 eV for its periodic images, with the electrons' permittivity of 3.4 to 3.8 that it gives in r²SCAN.", "Counted from the valence band's top, an energy tells as much of that top as of the atom's charge, and a spectrum that is counted from the Fermi level would lie higher.", "By the DFT code's own estimate, its PAW data for the atom with the hole could move these energies by up to 0.25 eV.", "The energies are the calculation's own, with no measured line to set their scale. In the supercell, the DFT code's search for a lower state of the electrons was off. Satellites, vibrations and surfaces are left out.", "The remaining notes are on the crystal's structure and ground state.", "A real form can lie above another if it is made at high pressure or temperature. DFT can also misrank two forms, as r²SCAN puts rutile above anatase, and hcp Co above bcc.", "In a wide-gap oxide of Ti, V, Nb, Ta, Mo or W, the gap in r²SCAN is typically 0 to 15% below the measured edge of absorption, by our tests."], "structure": {"cell": {"a": 12.13, "b": 3.778, "c": 6.457, "beta": 107.69}, "sites": [["Al", "4i", 0.201, 0, 0.3208], ["Ta", "4i", 0.1057, 0, 0.7335], ["O", "4i", 0.0576, 0, 0.3646], ["O", "4i", 0.1414, 0, 0.0261], ["O", "4i", 0.2623, 0, 0.642], ["O", "4i", 0.3585, 0, 0.2975]], "relaxed_in": "r²SCAN", "starting_structure": "a measured one from the Crystallography Open Database"}, "values": {"binding_energy_from_the_valence_band_top_eV": 22.59, "counted_from": "the valence band's top"}, "ground_state": {"method": "r²SCAN", "program": "dft", "energy_above_hull_meV_per_atom": 7, "magnetic_order": "none"}, "notes_on_the_results": {"notes": ["The same calculation in plain r²SCAN gives 23.76 eV. Part of that difference is the core's own, and alike in all of the element's crystals.", "The remaining notes are on the crystal's structure and ground state.", "The crystal lies 7 meV per atom above another structure of this formula, a measured one (COD 9004254) in space group Pbcn."]}, "run_times": {"this_property": ["HSE06 single point (12 atoms, 60 k-points): 86 s on 16 vCPUs (Intel Xeon).", "r²SCAN DFPT permittivity and Born charges with their ground state (12 atoms, 72 k-points, 288-point k-mesh for the field's response in a reduced basis): 2.4 min on 16 vCPUs (Intel Xeon).", "pydefect, image-charge correction: 2 s on 4 vCPUs (Intel Xeon).", "HSE06 ΔSCF core-level binding energy from a ground state and a spin-polarised core-hole run (72 atoms, 9 k-points): 27 min on 16 vCPUs (Intel Xeon).", "r²SCAN single point (12 atoms, 54 k-points): 14 s on 4 vCPUs (Intel Xeon).", "r²SCAN ΔSCF core-level binding energy from a ground state and a spin-polarised core-hole run (72 atoms, 9 k-points): 42 s on 16 vCPUs (AMD EPYC).", "Together these used 8.3 vCPU-hours."]}}